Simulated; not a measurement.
{"formula": "Zn2V3O8", "space_group": "P-1", "property": "refractive index and optical absorption", "method": {"name": "r²SCAN+U by independent particles, moved to HSE06's gap, without excitons, local fields, phonons or spin–orbit coupling", "program": "dft", "known_error": "We have no test on magnets, and in our tests on 54 other crystals with direct gaps over 1.2 eV, it missed the refractive index measured below the gap by 3% on average."}, "notes": ["The onsets share the error of HSE06's gap. In our tests on seven magnetic oxides of Ti or V, HSE06's gap was 0.9 to 2.2 eV wider than the measured one.", "The remaining notes are on the crystal's structure and ground state.", "r²SCAN+U can choose the wrong magnetic order, or give one to a crystal that really has none.", "A U can give moments to a compound with one d electron that really has none, as it does the metal SrVO₃, and VO₂, whose ions really pair.", "With a U, an order of the d orbitals can distort a crystal far more than it really does."], "caution": "Some of these results are doubtful; see the notes after them.", "structure": {"cell": {"a": 4.971, "b": 5.875, "c": 5.892, "alpha": 60.24, "beta": 73.7, "gamma": 72.53}, "sites": [["Zn", "2i", 0.142, 0.3172, 0.3058], ["V", "1a", 0, 0, 0], ["V", "2i", 0.4962, 0.2601, 0.7275], ["O", "2i", 0.2459, 0.6714, 0.1277], ["O", "2i", 0.2566, 0.1178, 0.1032], ["O", "2i", 0.2607, 0.1292, 0.658], ["O", "2i", 0.277, 0.6126, 0.609]], "relaxed_in": "r²SCAN+U (U = 1 eV on V)", "starting_structure": "a calculated one from the Alexandria database"}, "values": {"refractive_index_at_long_wavelengths": 2.25, "electronic_permittivity": 5.04, "refractive_index_at_589_nm": 2.35, "refractive_index_at_589_nm_by_polarisation": {"at 31° from c": 2.16, "at 51° from b": 2.41, "at 12° from a": 2.47}, "birefringence_at_long_wavelengths": 0.266, "birefringence_at_589_nm": 0.312, "abbe_number": null, "onset_of_direct_absorption_at_1_per_μm_eV": 2.67, "onset_above_band_gap_eV": 0.11, "onset_of_direct_absorption_at_10_per_μm_eV": 4.25, "direct_absorption_at_589_nm_per_μm": 0, "efficiency_of_an_ideal_solar_cell_0.5_μm_thick_by_direct_absorption_percent": 8.2}, "ground_state": {"method": "r²SCAN+U", "program": "dft", "energy_above_hull_meV_per_atom": 31, "magnetic_order": "antiferromagnetic"}, "notes_on_the_results": {"notes": ["Every transition is moved up by 1.59 eV, which makes the least direct gap 2.63 eV, as in HSE06. The band gap in HSE06 is 2.57 eV, and without phonons nothing is absorbed between the two.", "The transition across r²SCAN+U's least direct gap is weak: its Kane energy 2|p|²/m is 0.02 eV, as a mean over polarisations. No transition at that point up to 3.0 eV higher has a mean Kane energy of 1 eV.", "Some polarisation reaches 1 per μm at 2.63 eV, and at 3.08 eV all of them do, a spread of 0.45 eV.", "Up to 10 eV, the mean ε₂, smoothed, has peaks of 0.67 at 3.3 eV, 5.8 at 5.6 eV and 6.4 at 8.6 eV.", "The mean index rises by 0.1056 from 656 to 486 nm, for an Abbe number of 12.8, which doesn't count, since the crystal absorbs at or near those wavelengths.", "Sunlight (AM1.5G) offers 5.4 mA/cm² above the band gap of 2.57 eV, of which a film 500 nm thick on a mirror, with no reflection at its front, absorbs 3.9. With only the radiative loss of a perfect absorber with that gap, a film's efficiency would be 8.2%. That is as uncertain as the absorption near the edge.", "The shift exceeds the gap that it corrects, so the strength of the absorption near the edge is uncertain. Where that absorption is strong, the index is uncertain too, even at long wavelengths. In a magnet one shift for all transitions is crude, and those within an ion's own shell, which colour many such crystals, are missing.", "The remaining notes are on the crystal's structure and ground state.", "The crystal's relaxation began in space group C2/m with 13 atoms in the primitive cell, and didn't keep that symmetry."]}, "run_times": {"this_property": ["HSE06 single point with band energies (26 atoms, 30 k-points, bands at 5 k-points, spin-polarised): 5.4 min on 16 vCPUs (AMD EPYC).", "r²SCAN+U single point with independent-particle optics, 2 runs (26 atoms, 192 k-points, spin-polarised): 94 s (1 k-point for the optics, 62 empty bands) and 32 min (97 empty bands) on 16 vCPUs (AMD EPYC).", "Together these used 10 vCPU-hours."]}}